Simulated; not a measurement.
{"formula": "Al5Sb3Te3", "space_group": "Pmm2", "property": "Seebeck coefficient against doping and temperature", "of": {"carriers": "electrons"}, "method": {"name": "Boltzmann equation at a constant relaxation time, on r²SCAN's bands with spin–orbit coupling and without rVV10", "program": "The DFT code and BoltzTraP2 26.3.1", "known_error": "In our only tests with gaps over 1 eV in r²SCAN, on three oxides and TiCoSb, whose gaps reach 2.2 eV, it fell short of all 14 measured coefficients, typically by a third. Our checks add no k-points between the lines that a note describes, so a value can occasionally be off by several times what they show, above all where many bands cross near an edge, as in a supercell."}, "notes": ["Each mass is that of one parabolic band with as many electrons and the same conductivity or Seebeck coefficient.", "The values without an axis are for grains of all orientations side by side.", "While one sign of carrier conducts, the coefficient depends on how the relaxation time changes with energy, and not on its length. The second set of values has scattering in proportion to the density of states, which in doped crystals missed measurements by more, nearly always falling short, and sometimes had the wrong sign.", "Doping only moves the Fermi level in the static crystal's bands, which is crude at 10²¹ per cm³. Phonon drag and polarons are left out, and whether the crystal can be so doped or so heated isn't calculated.", "The remaining notes are on the crystal's structure and ground state.", "Without spin–orbit coupling, a narrow gap in r²SCAN+rVV10 of a compound of Sb, Te, Hg or Tl can be too wide as well as too narrow."], "structure": {"cell": {"a": 4.283, "b": 12.847, "c": 6.114}, "sites": [["Al", "1a", 0, 0, 0], ["Al", "2g", 0, 0.342, 0.0114], ["Al", "2h", 0.5, 0.1699, 0.5034], ["Sb", "1c", 0.5, 0, 0.2555], ["Sb", "2g", 0, 0.1724, 0.7588], ["Te", "1b", 0, 0.5, 0.757], ["Te", "2h", 0.5, 0.3457, 0.2786]], "relaxed_in": "r²SCAN+rVV10", "starting_structure": "a calculated one from the Alexandria database"}, "values": {"net_doping_per_cm3": [1e+18, 1e+19, 1e+20, 1e+21], "seebeck_coefficient_microvolt_per_K": {"300 K": [-498, -311, -152, -52], "600 K": [-627, -430, -243, -97], "900 K": [-683, -494, -301, -133]}, "seebeck_coefficient_with_scattering_by_density_of_states_microvolt_per_K": {"300 K": [-330, -150, -70, -28], "600 K": [-493, -300, -143, -52], "900 K": [-571, -386, -205, -76]}, "seebeck_coefficient_by_axis_microvolt_per_K": {"a": {"300 K": [-493, -306, -149, -54], "600 K": [-625, -428, -243, -100], "900 K": [-677, -496, -304, -137]}, "b": {"300 K": [-507, -319, -155, -49], "600 K": [-628, -430, -242, -95], "900 K": [-690, -493, -299, -132]}, "c": {"300 K": [-498, -313, -155, -51], "600 K": [-629, -432, -244, -94], "900 K": [-686, -493, -299, -126]}}, "conductivity_over_relaxation_time_1e18_per_ohm_m_s": {"300 K": [0.072, 0.7, 6.2, 53], "600 K": [0.06, 0.6, 5.8, 52], "900 K": [0.057, 0.56, 5.5, 50]}, "conductivity_over_relaxation_time_by_axis_1e18_per_ohm_m_s": {"a": {"300 K": [0.11, 1.0, 8.7, 75], "600 K": [0.085, 0.85, 8.2, 74], "900 K": [0.08, 0.79, 7.7, 72]}, "b": {"300 K": [0.05, 0.49, 4.5, 37], "600 K": [0.044, 0.44, 4.2, 37], "900 K": [0.041, 0.4, 3.9, 35]}, "c": {"300 K": [0.062, 0.59, 5.3, 47], "600 K": [0.052, 0.52, 5.1, 46], "900 K": [0.049, 0.48, 4.8, 43]}}, "undoped_seebeck_coefficient_microvolt_per_K": {"600 K": -378, "900 K": -306}, "undoped_seebeck_coefficient_with_scattering_by_density_of_states_microvolt_per_K": {"600 K": -400, "900 K": -158}, "undoped_seebeck_coefficient_by_axis_microvolt_per_K": {"a": {"600 K": -34, "900 K": -50}, "b": {"600 K": -1186, "900 K": -874}, "c": {"600 K": -718, "900 K": -584}}, "undoped_conductivity_over_relaxation_time_1e18_per_ohm_m_s": {"600 K": 0.00011, "900 K": 0.0084}, "undoped_conductivity_over_relaxation_time_by_axis_1e18_per_ohm_m_s": {"a": {"600 K": 0.0002, "900 K": 0.015}, "b": {"600 K": 5.2e-05, "900 K": 0.004}, "c": {"600 K": 7.7e-05, "900 K": 0.0059}}, "undoped_carriers_of_each_sign_per_cm3": {"600 K": 1200000000000000.0, "900 K": 1e+17}, "fermi_level_above_the_conduction_band_bottom_eV": {"300 K": [-0.06, 0.0, 0.08, 0.26], "600 K": [-0.22, -0.09, 0.04, 0.25], "900 K": [-0.39, -0.21, -0.03, 0.22]}, "conductivity_mass_in_electron_masses": {"300 K": [0.39, 0.4, 0.46, 0.53], "600 K": [0.47, 0.47, 0.48, 0.54], "900 K": [0.51, 0.51, 0.51, 0.56]}, "seebeck_mass_in_electron_masses": {"300 K": [1.0, 1.1, 1.3, 1.7], "600 K": [1.4, 1.4, 1.5, 1.7], "900 K": [1.6, 1.6, 1.6, 1.7]}, "highest_power_factor_over_relaxation_time_1e10_W_per_m_K2_s": {"300 K": 15, "600 K": 50, "900 K": 88}, "doping_at_that_power_factor_per_cm3": {"300 K": 3e+20, "600 K": 7e+20, "900 K": 1e+21}, "seebeck_coefficient_at_that_power_factor_microvolt_per_K": {"300 K": -92, "600 K": -113, "900 K": -135}, "with_a_coefficient_of_at_least_100_microvolt_per_K": {"highest_power_factor_over_relaxation_time_1e10_W_per_m_K2_s": {"300 K": 15}, "doping_at_that_power_factor_per_cm3": {"300 K": 3e+20}, "seebeck_coefficient_at_that_power_factor_microvolt_per_K": {"300 K": -102}}, "gap_of_these_bands_eV": 1.15}, "ground_state": {"method": "r²SCAN+rVV10", "program": "dft", "energy_above_hull_meV_per_atom": 7, "magnetic_order": "none"}, "notes_on_the_results": {"notes": ["The bands have a gap of 1.15 eV, against a gap of 1.19 eV without spin–orbit coupling.", "The sums count the calculated bands' states within 1.2 eV of the band edges, with BoltzTraP2's limit on the Fermi function's argument (fd._FD_XMAX) set to 60. For the second set, our script finds the mean squared velocity at each energy in bins of 0.005 meV, on up to eight randomly shifted k-meshes.", "BoltzTraP2 interpolated the bands from 1,436 k-points that symmetry leaves distinct, and misses further points near the edges by about 1 meV. The crystal's lattice planes lie up to 12.8 Å apart, so each k-point near a band edge was put on a line of 16 across the zone, at right angles to those planes. As a check, the sums were repeated with lines of half as many, and with a Fourier series that is smoother from one line to the next, each time with other random shifts. That changes the given tables of Seebeck coefficients and conductivities by 2% or less, with a coefficient's size taken as at least 86 μV/K and at most 500.", "The undoped values hang on the gap, and the coefficient above all on the assumption that electrons and holes have the same relaxation time. At 600 K they hold only for a perfect crystal, since a real one's defects can outnumber so few carriers. At 300 K so few carriers cross the gap that they aren't given.", "The highest power factor is sought among the dopings of 10¹⁷ to 10²¹ per cm³ that give the coefficient the carriers' own sign, and leave the Fermi level within 0.5 eV of the gap. At 300 K its coefficient is under 100 μV/K in size, so the carriers' own conduction of heat would leave a poor thermoelectric."]}, "run_times": {"this_property": ["r²SCAN single point, 2 runs (11 atoms): 6 s (30 k-points) and 12 s (120 k-points) on 4 vCPUs (AMD EPYC).", "r²SCAN single point with band energies, 3 runs (11 atoms, 30 k-points): from 13 s (bands at 32 k-points) to 35 s (bands at 72 k-points) on 4 vCPUs (Intel Xeon), summing to 62 s.", "r²SCAN+SOC single point with band energies, 4 runs (11 atoms, 30 k-points): from 23 s (bands at 33 k-points) to 97 s (bands at 236 k-points) on 16 vCPUs (AMD EPYC), summing to 3.5 min.", "r²SCAN+SOC single point with band energies, 5 runs (11 atoms, 30 k-points): from 2.4 min to 15 min (both of those: bands at 206 k-points) on 16 vCPUs (Intel Xeon), summing to 28 min.", "BoltzTraP2, band interpolation and Boltzmann transport, 3 runs (11 atoms, 26 bands): from 53 s to 63 s (both of those: 1,436 irreducible k-points) on 4 vCPUs (AMD EPYC), summing to 2.9 min.", "Together these used 8.8 vCPU-hours."]}}